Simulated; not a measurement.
{"molecule": "GeH3(OSiMe3)", "what": "The cross section and rate for the ionisation of (trimethylsiloxy)germane by electrons, with its polarisability, in the gas", "formula": "C3H12GeOSi", "ligands": {"OSiMe3": "trimethylsiloxo"}, "about": "Each species is calculated as one molecule in vacuum, in its lowest form found. Molecules are chosen to fill series, and some have never been made.", "series": ["The ions of MH3(OSiMe3), in the gas", "The ions of Ge(OSiMe3)X3, in the gas", "The ions of GeH3X, in the gas"], "method": {"structure": "The lowest form found of the neutral, a singlet, from starts that the learned potential OrbMol-v2 proposed. It was relaxed in ωB97X-D3(BJ), in PySCF.", "cross_section": "The binary-encounter-Bethe (BEB) model of Kim and Rudd (Phys. Rev. A 50, 3954), a formula with no fitted constant, on the binding and kinetic energies of Hartree–Fock orbitals from PySCF 2.15.1. Those are in def2-TZVP. The level with the largest share (94%) of the orbital that ωB97X-D3(BJ)'s ion lacks is moved to ωB97M-V's vertical ionisation energy, as is any that lies above that, and the others keep Hartree–Fock's energies, which are often too deep. The rates depend strongly on those levels, so they're rougher than the peak. It's the total over all the ions that a collision gives, but leaves out excitation followed by autoionisation. Orbitals of like energies are listed together. Atoms beyond Ne have that basis uncontracted, and SBKJC core potentials, after Huo and Kim (Chem. Phys. Lett. 319, 576). Ionisation from those cores is left out.", "on_G₀W₀'s_levels": "The same sum, on ωB97X-D3(BJ)'s orbitals in that basis, with their binding energies from PySCF's G₀W₀ (density-fitted, by analytic continuation), and with no level moved. Each estimates a band of the photoelectron spectrum, without spin–orbit coupling, though beyond about 20 eV a real band often breaks up into satellites. Levels that DFT puts deeper than 40 eV only keep DFT's energies, and are marked so. A level's make-up is Löwdin's, in the free atoms' orbitals.", "dipole_and_polarisability": "ωB97M-V without its VV10 term, in PySCF, with all electrons in x2c-TZVPPall and diffuse functions. The polarisability is the electronic part alone, from the dipole in small static fields."}, "checks_against_measurements": ["On 13 measured peak cross sections of main-group molecules (etchants, CO2 and halides of Si, Ga, Ge and Sn), BEB on Hartree–Fock's levels is off by a mean of 1.54 Å² (20.6%), and it misses the limits that were set beforehand (20% in values, 50% in their differences, and 85% of those with the right sign). Its mean signed error is -9.8%, and its largest is 3.71 Å². Its differences between related molecules are 38% off, and 10 of the 11 that are clearly not zero have the right sign. On those 13, BEB on G₀W₀'s levels is off by 22.7%, and misses the limits too. On 7 more (alcohols, oxides of nitrogen and C2H2), which are too few to judge, the two are off by 12.5% and 20.6%, or 16.1% and 19.5% with a rough value for SiMe4.", "The rates, and the cross sections away from the peak, aren't checked.", "On 240 measured photoelectron bands up to 20 eV, of 50 small closed-shell molecules with no metal (matched in order), G₀W₀ is off by a mean of 0.24 eV (1.6%) and at most 1.0 eV, which passes the limit of 3% that was set beforehand. On 58 measured first bands of closed shells, many with heavy atoms, G₀W₀ is off by a mean of 0.15 eV (1.3%) and at most 0.5 eV, which passes the limit of 3% that was set beforehand. Radicals' aren't checked.", "On 16 measured polarisabilities (of hydrides, halides, three metallocenes and OsO4), ωB97M-V is off by a mean of 0.31 Å³ (3.6%), which passes the limit of 6% that was set beforehand, as do its trends. It had no case like this one, so this counts as unchecked."], "vertical_ionisation_energy_eV": {"ωB97M-V": 9.91, "PBE0-D3(BJ)": 9.57, "r²SCAN-D4": 9.33, "B2GP-PLYP-D3(BJ)": 9.99, "CCSD(T)": 10.1}, "Hartree–Fock_orbitals_[binding_eV,kinetic_eV,electrons]": [[11.2, 35.8, 2, "moved to the ionisation energy"], [11.4, 33.8, 2], [12.6, 23.7, 4], [14.1, 33.0, 6], [14.3, 26.6, 2], [14.9, 27.8, 4], [15.5, 28.9, 4], [15.6, 24.4, 2], [17.5, 30.5, 2], [20.6, 21.1, 2], [25.0, 32.9, 4], [26.1, 29.5, 2], [35.2, 70.1, 2], [304.6, 435.9, 6], [558.7, 794.4, 2]], "BEB_cross_section_Å²": {"10 eV": 0.0104, "12 eV": 0.323, "15 eV": 1.6, "20 eV": 5.63, "30 eV": 11.5, "50 eV": 16.2, "70 eV": 17.1, "100 eV": 16.6, "200 eV": 13.0, "500 eV": 7.56, "1000 eV": 4.56}, "its_peak": {"eV": 73, "Å²": 17.1}, "BEB_rate_coefficient_for_Maxwellian_electrons_m³_per_s": {"kT = 2 eV": {"value": 2.6e-16, "with_the_methods'_highest_and_lowest_ionisation_energies": [2.5e-16, 3.2e-16]}, "kT = 3 eV": {"value": 2.6e-15, "with_the_methods'_highest_and_lowest_ionisation_energies": [2.5e-15, 2.8e-15]}, "kT = 5 eV": {"value": 1.9e-14, "with_the_methods'_highest_and_lowest_ionisation_energies": [1.9e-14, 2e-14]}, "kT = 10 eV": {"value": 1.1e-13, "with_the_methods'_highest_and_lowest_ionisation_energies": [1.1e-13, 1.1e-13]}}, "on_G₀W₀'s_levels": {"G₀W₀_levels_[binding_eV,kinetic_eV,electrons,make-up]": [[10.3, 41.1, 2, "45% C 2p, 33% O 2p"], [10.6, 37.6, 2, "53% C 2p, 21% O 2p"], [11.8, 29.7, 4, "36% H 1s, 22% O 2p"], [13.1, 29.1, 4, "34% H 1s, 22% C 2p"], [13.2, 35.5, 2, "38% C 2p, 26% O 2p"], [13.6, 27.2, 2, "58% C 2p, 40% H 1s"], [14.0, 27.3, 4, "50% C 2p, 34% H 1s"], [14.5, 26.0, 4, "48% C 2p, 29% H 1s"], [14.7, 24.6, 2, "53% C 2p, 27% H 1s"], [16.0, 30.0, 2, "28% C 2p, 25% O 2p"], [19.0, 19.5, 2, "41% Ge 4s, 29% H 1s"], [22.1, 33.8, 4, "51% C 2s, 37% H 1s"], [22.9, 29.9, 2, "48% C 2s, 32% H 1s"], [29.6, 69.7, 2, "74% O 2s"], [278.8, 435.5, 6, "99% C 1s", "DFT's"], [522.3, 793.8, 2, "100% O 1s", "DFT's"]], "BEB_cross_section_Å²": {"12 eV": 0.367, "15 eV": 2.25, "20 eV": 6.84, "30 eV": 13.2, "50 eV": 18.1, "70 eV": 19.0, "100 eV": 18.3, "200 eV": 14.2, "500 eV": 8.2, "1000 eV": 4.93}, "its_peak": {"eV": 70, "Å²": 19.0}, "BEB_rate_coefficient_for_Maxwellian_electrons_m³_per_s": {"kT = 2 eV": 3.3e-16, "kT = 3 eV": 3.2e-15, "kT = 5 eV": 2.3e-14, "kT = 10 eV": 1.3e-13}, "agreement": "Its first level, at 10.33 eV, is 4% above ωB97M-V's vertical ionisation energy. Its peak is 11% above that on Hartree–Fock's levels, and its rate at kT = 3 eV is 24% above theirs."}, "in_ωB97M-V": {"dipole_moment_D": 0.83, "mean_polarisability_Å³": 14.3}, "atoms_in_ωB97X-D3(BJ)_Å": "Ge 0.000 0.000 0.000; H -1.135 -0.797 -0.672; H 0.453 -0.677 1.299; H 1.176 0.170 -0.977; C -3.367 1.980 -0.258; Si -1.607 2.589 -0.413; C -1.100 2.565 -2.215; C -1.444 4.305 0.293; O -0.603 1.601 0.450; H -3.470 0.955 -0.650; H -4.059 2.626 -0.822; H -3.690 1.973 0.795; H -1.194 1.555 -2.648; H -1.738 3.239 -2.810; H -0.055 2.891 -2.340; H -0.409 4.672 0.201; H -2.106 5.013 -0.231; H -1.713 4.315 1.362", "run_times": ["ωB97X-D3(BJ) relaxations of a neutral species, with its vibrations, and its single points in four functionals and with spin–orbit coupling, and its ions at that structure, its Hartree–Fock orbitals and its dipole in small fields, in PySCF (18 atoms): 496 s on 8 vCPUs (AMD EPYC).", "ωB97X-D3(BJ) single points of a neutral and its cation, with the neutral's Hartree–Fock orbitals and G0W0 levels, in PySCF (18 atoms): 133 s on 8 vCPUs (Intel Xeon)."]}